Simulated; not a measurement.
{"formula": "Cu3Ag", "space_group": "P6_3/mmc", "property": "plasma frequency and Fermi velocity", "method": {"name": "r²SCAN", "program": "The DFT code and BoltzTraP2 26.3.1", "known_error": "In our tests on 28 metals, its plasma frequencies missed the measured ones by 13% in the median and were mostly too high, most of all in the magnets Fe and FeSn, at 1.7 and 2.6 times the measured."}, "notes": ["BoltzTraP2 interpolated the bands from 1024 irreducible k-points. The sums over the Fermi surface are at 300 K, without spin–orbit coupling. The plasma frequency is Drude's, unscreened. All electrons are taken to have one mean free path λ, which isn't calculated. Correlations that make electrons heavier are left out."], "caution": "The crystal's structure or ground state is in some doubt; see the notes after the results.", "values": {"plasma_frequency_eV": 8.39, "rms_fermi_velocity_1e5_m_per_s": 10.6, "resistivity_times_mean_free_path_1e-16_ohm_m2": 7.84, "lowest_plasma_frequency_eV": 8.12, "highest_plasma_frequency_eV": 8.89, "resistivity_times_mean_free_path_along_best_axis_1e-16_ohm_m2": 7.33, "resistivity_times_mean_free_path_along_worst_axis_1e-16_ohm_m2": 8.12}, "structure": {"cell": {"a": 5.292, "c": 4.273}, "sites": [["Cu", "6h", 0.8399, 0.6798, 0.25], ["Ag", "2c", "1/3", "2/3", 0.25]], "relaxed_in": "r²SCAN", "starting_structure": "a calculated one from the Alexandria database"}, "ground_state": {"method": "r²SCAN", "program": "dft", "energy_above_hull_meV_per_atom": 102, "magnetic_order": "none"}, "notes_on_the_results": {"notes": ["The plasma frequency is 8.12 eV in the ab plane and 8.89 along c, with a root mean square of 8.39. On their own k-mesh, these sums have 0.31 states per eV and atom at the Fermi level.", "The resistivity times λ is 8.12 × 10⁻¹⁶ Ω m² in the ab plane and 7.33 along c, with a harmonic mean of 7.84.", "The remaining notes are on the crystal's structure and ground state.", "Another structure of this formula, one from OQMD in space group P4/nmm, lies 44 meV per atom below the crystal."]}, "run_times": {"this_property": ["r²SCAN single point with band energies, 2 runs (8 atoms, 576 k-points): 26 s (bands at 72 k-points) and 36 s (bands at 160 k-points) on 4 vCPUs (Intel Xeon).", "r²SCAN single point with band energies, 6 runs (8 atoms, 576 k-points): from 6 s (bands at 320 k-points) to 21 s (bands at 512 k-points) on 16 vCPUs, summing to 86 s.", "BoltzTraP2, band interpolation and Boltzmann transport, 4 runs (8 atoms, 4 bands): from 9 s (72 irreducible k-points) to 13 s (1,024 irreducible k-points) on 4 vCPUs, summing to 41 s.", "Together these used 30 vCPU-minutes."]}}